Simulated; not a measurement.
{"formula": "PbTiO3", "space_group": "Cc", "property": "orbital make-up of the electronic states", "method": {"name": "r²SCAN, with Löwdin's projections of the states", "program": "our DFT code", "known_error": "In our tests on 61 crystals, our DFT code and VASP agreed within 0.05 eV on a centre and 1 point on a share nine times in ten, but another choice of orbitals often changes a share by 10 to 60% of itself, and typically moves a centre by 0.1 eV, or by 0.3 for an early metal's d and 0.7 for a metal's p."}, "notes": ["Our DFT code projects the states on free atoms' orbitals, made orthogonal by Löwdin's method, and our own script averages over energy, so counts and shares are approximate.", "A shell's centre is the mean energy of the middle 80% of its filled states, over all its element's atoms, and its marks are the means around their 10% and 90% points. Its count includes its share of the bonds, so a formally empty shell has one too.", "What a shell has below the lowest energy that is counted, as in the 2s bands of N, O and F, is left out, so its count can be short.", "Energies are from the valence-band top, and states are counted down to −12 eV, or −17 for Pb 6s. A shell may have gaps between its marks, so its centre is a mean and needn't be a level. Weight in a distant band can pull a mark far out, and the centre too.", "The shares of the highest filled and the lowest empty state are means over any states that are degenerate with them. Those within 0.3 eV can differ, since a flatter band nearby can outweigh that state.", "The rest of the states lies in shells that aren't named, such as most elements' outer s, or in no orbital, as between the atoms. Most metals' empty p shells aren't projected on, so their neighbours' counts and shares take in part of that weight.", "These states are calculated without spin–orbit coupling, which would split Pb 6p.", "The remaining notes are on the crystal's structure and ground state.", "The gap in r²SCAN is typically 20 to 30% too narrow, by our tests.", "With spin–orbit coupling a gap in r²SCAN is usually too narrow, so it needn't be nearer the real one than the gap without."], "caution": "The crystal's structure or ground state is in some doubt; see the notes after the results.", "values": {"filled_shells": {"Pb 6s": {"electrons_per_atom": 1.7, "centre_eV": -5.44, "lower_mark_eV": -7.4, "upper_mark_eV": -0.5}, "Pb 6p": {"electrons_per_atom": 1.0, "centre_eV": -2.69, "lower_mark_eV": -4.9, "upper_mark_eV": -0.5}, "Ti 3d": {"electrons_per_atom": 2.0, "centre_eV": -3.08, "lower_mark_eV": -4.4, "upper_mark_eV": -1.3}, "O 2p": {"electrons_per_atom": 4.9, "centre_eV": -2.3, "lower_mark_eV": -4.3, "upper_mark_eV": -0.6}}, "shares_within_0.3_eV_of_the_valence_band_top_percent": {"O 2p": 68, "Pb 6s": 18, "Pb 6p": 9, "Ti 3d": 3, "the rest": 2}, "shares_within_0.3_eV_of_the_conduction_band_bottom_percent": {"Ti 3d": 79, "Pb 6p": 12, "O 2p": 5, "the rest": 3}, "shares_of_the_highest_filled_state_percent": {"O 2p": 61, "Pb 6s": 25, "Pb 6p": 9, "Ti 3d": 4, "the rest": 1}, "shares_of_the_lowest_empty_state_percent": {"Ti 3d": 41, "Pb 6p": 37, "O 2p": 8, "Pb 6s": 1, "the rest": 12}}, "structure": {"cell": {"a": 9.606, "b": 10.926, "c": 7.23, "beta": 128.17}, "sites": [["Pb", "4a", 0, 0.0277, 0], ["Pb", "4a", 0.2241, 0.2384, 0.4698], ["Ti", "4a", 0.1277, 0.4715, 0.9655], ["Ti", "4a", 0.4093, 0.2372, 0.0218], ["O", "4a", 0.0269, 0.3764, 0.4415], ["O", "4a", 0.1918, 0.4467, 0.2792], ["O", "4a", 0.1911, 0.1938, 0.776], ["O", "4a", 0.357, 0.3878, 0.1123], ["O", "4a", 0.4306, 0.3526, 0.8063], ["O", "4a", 0.457, 0.1341, 0.2714]], "relaxed_in": "r²SCAN", "starting_structure": "a calculated one from the Alexandria database"}, "ground_state": {"method": "r²SCAN", "program": "our DFT code", "energy_above_hull_meV_per_atom": 85, "magnetic_order": "none"}, "notes_on_the_results": {"notes": ["The remaining notes are on the crystal's structure and ground state.", "The crystal lies 85 meV per atom above another structure of this formula, a measured one (COD 2107521) in space group P4mm."]}, "run_times": {"this_property": ["Our DFT code, r²SCAN single point with density of states (20 atoms, 80 k-points, 810-point k-mesh for the density of states): 2.0 min on 16 vCPUs (Intel Xeon)."]}}